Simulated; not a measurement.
{"formula": "Ta2CoAl3", "space_group": "R-3m", "property": "surface energy and work function", "of": {"face": "(0 0 0 1)", "terminations": ["3 Al, with Ta at 1.47 Å beneath it as cut", "Ta, with Co at 0.52 Å beneath it as cut"]}, "method": {"name": "r²SCAN on a slab", "program": "dft", "known_error": "In our r²SCAN tests on four faces of Fe and Ni, work functions were 0.25 to 1.0 eV too low, and Fe's mean surface energy matched measurement; other magnets' are untested."}, "notes": ["The slab was started in the crystal's magnetic order, and no other was tried at the face.", "The surface stress is rough: in our test on one face of a metal, it went from 0.8 to 1.9 N/m with the mesh and the thickness.", "The moments are sizes, for each element's outermost atoms, however deep those lie. Each is within a sphere whose radius is about 0.4 of its atom's shortest bond, so a change in that bond at the face changes the value by that alone.", "The cut breaks 40.7 Ta–Al (2.90 to 2.92 Å), 13.6 Co–Al (2.46 Å) and 4.5 Ta–Ta (2.93 Å) bonds per nm², for the two new faces together.", "The slab's two sides differ, so its energy and stress are their means, and any pair of numbers is in the order of the terminations.", "The slab is bare and stoichiometric. A learned potential (PET-OMat) chose its cut and starting positions, from which r²SCAN relaxed it, with its middle held. A reconstruction may have been missed, and no other thickness was tried.", "The values leave out spin–orbit coupling.", "The remaining notes are on the crystal's structure and ground state.", "r²SCAN can give a metal moments that are too large, or that the real one lacks, and can choose the wrong order."], "structure": {"cell": {"a": 5.052, "c": 11.915}, "sites": [["Ta", "6c", 0, 0, 0.377], ["Co", "3a", 0, 0, 0], ["Al", "9d", 0.5, 0, 0.5]], "relaxed_in": "r²SCAN", "starting_structure": "a calculated one, made by putting other elements into a structure from the Materials Project or the Crystallography Open Database and relaxing it with the learned potential PET-OMat", "slab": {"atoms": 24, "thickness_A": 15.9, "surface_cell": {"a": 5.05, "b": 5.05, "gamma": 120.0}}}, "values": {"mean_surface_energy_J_per_m2": 2.66, "work_function_eV": [4.61, 4.22], "mean_tensile_surface_stress_averaged_over_directions_N_per_m": 2.5, "outer_atoms_move_out_from_slab_middle_A": [{"Al": -0.06}, {"Ta": -0.17}], "moment_within_spheres_of_topmost_atoms_μB": [{"Co": 1.12}, {"Co": 1.8}], "their_moment_within_spheres_in_the_crystal_μB": [{"Co": 1.16}, {"Co": 1.16}]}, "ground_state": {"method": "r²SCAN", "program": "dft", "energy_above_hull_meV_per_atom": 0, "magnetic_order": "antiferromagnetic"}, "run_times": {"this_property": ["The learned potential PET-OMat, first guess at the structure, which DFT may not use (12 atoms): 7 s on 4 vCPUs (AMD EPYC).", "The learned potential PET-OMat, screening and relaxations of candidate slabs, 4 runs (at most 96 atoms): from 52 s (1 face) to 2.6 min (12 faces) on 16 vCPUs (Intel Xeon), summing to 5.5 min.", "r²SCAN relaxation in a fixed cell, 5 runs (spin-polarised, cell with vacuum): from 36 s (24 atoms, 64 k-points, 6 steps) to 5.5 min (36 atoms, 32 k-points, 6 steps) on 16 vCPUs, summing to 10 min.", "r²SCAN single point, 8 runs (spin-polarised): from 34 s (12 atoms, 1,232 k-points) to 2.9 min (36 atoms, 66 k-points, cell with vacuum) on 16 vCPUs, summing to 10 min.", "Together these used 6.8 vCPU-hours.", "These runs were for 5 cuts of its faces together."]}}